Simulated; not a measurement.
{"formula": "CaCl2", "space_group": "Pbca", "property": "spin–orbit splittings at the band edges", "method": {"name": "r²SCAN with spin–orbit coupling", "program": "dft", "known_error": "In our tests on 11 semiconductors with no atom heavier than tellurium, r²SCAN's split-off energies were typically 5% under the measured ones (in Carrier and Wei, arXiv:cond-mat/0403409), while its gaps are usually too narrow, and its spin splittings have had only one test against measurement (Sakano et al., arXiv:1205.3005)."}, "notes": ["The bands, and so the gap, were made self-consistent with spin–orbit coupling, with no atom moved.", "The crystal has an inversion, which with time reversal keeps every level twofold, so no band's spins are split.", "Coordinates of k are in the reciprocal axes of the conventional cell.", "The remaining notes are on the crystal's structure and ground state.", "The gap of a halide in r²SCAN is typically 25 to 35% too narrow, by our tests."], "values": {"r²SCAN_gap_without_the_coupling_eV": 6.14, "r²SCAN_gap_with_the_coupling_eV": 6.13, "valence_top_at": "near k = (0, 0, 0.12)", "conduction_bottom_at": "near k = (0.19, 0, 0.33)", "valence_spin_splitting_meV": 0, "valence_spin_splitting_coefficient_α_eV_Å": 0, "conduction_spin_splitting_meV": 0, "conduction_spin_splitting_coefficient_α_eV_Å": 0}, "measured": ["Measured on CaCl2 (Pnnm): band gap 10.5 eV (single crystal, XPS and quantum yield)."], "structure": {"cell": {"a": 6.672, "b": 13.074, "c": 6.894}, "sites": [["Ca", "8c", 0.2291, 0.1127, 0.0442], ["Cl", "8c", 0.0008, 0.0286, 0.7371], ["Cl", "8c", 0.1468, 0.7067, 0.3826]], "relaxed_in": "r²SCAN", "starting_structure": "a calculated one from the Materials Cloud three-dimensional crystals database, as copied in the data set Massive Atomic Diversity"}, "ground_state": {"method": "r²SCAN", "program": "dft", "energy_above_hull_meV_per_atom": 6, "magnetic_order": "none"}, "notes_on_the_results": {"notes": ["Without the coupling, neither edge is a threefold level that lies clear of the other bands, so no split-off energy is given.", "The remaining notes are on the crystal's structure and ground state.", "The crystal lies 6 meV per atom above another structure of this formula, one from the Materials Project in space group Pbcn."]}, "run_times": {"this_property": ["r²SCAN+SOC single point with band energies (24 atoms, 18 k-points, with a search for the band edges over many further k-points): 30 s on 16 vCPUs (AMD EPYC)."]}}